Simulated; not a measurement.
{"material": "amorphous La₆₂Al₃₈ oxynitride with 14% N", "family": "amorphous high-κ oxides", "design": {"base": "La", "second": "Al", "second_percent": 38, "third": null, "third_percent": 0, "fourth": null, "fourth_percent": 0, "nitrogen": 14}, "nominal_atomic_percent": {"Al": 15.82, "La": 25.81, "N": 8.17, "O": 50.19}, "method": "One cell of this glass, which learned potentials quenched from the melt and DFT then relaxed. One cell's values scatter about the glass's. Springs kept the hot anions from pairing. So fast a quench leaves more disorder than a real glass has, and the composition may really crystallise or unmix. VASP then calculated the cells in r²SCAN+rVV10 at one k-point, without spin. A cell counts as relaxed if no force is over 0.15 eV/Å. A learned potential proposes how the ions follow a strain or a field, and directions in which it slides are pinned. That can leave one cell's modulus a fifth too high. The moduli are Voigt's averages, an upper bound. Neighbours are counted within 1.32 times the cation's usual distance to its three nearest anions, and their means are over the cations. The mean bond length averages each kind of bond's median. The formation energy is from the elements' crystals and molecules, whose runs had their own cutoff and k-meshes, with no correction. The electrons' responses are plain r²SCAN's. The spectrum is of independent electrons on a finer mesh, with the empty bands raised by HSE06's shift. Tauc's line is fitted where α is 30,000 to 200,000 per cm, and no gap is given where it ends well below the cells' lowest transitions. The index is at 633 nm, from ε∞ in a finite field, with that spectrum's dispersion.", "check_against_measurements": {"summary": "Against measurements on dense films and bulk glasses of oxides and oxynitrides, this method's mean error, and its root-mean-square error in a change, were: density 1% low and 5% (45 cases); Young's modulus 18% low and 21% (29 cases); index 1% high and 3% (34 cases); dielectric constant κ 3% low and 37% (76 cases); Tauc gap 13% low and 23% (31 cases, and 1 with no value). Over amorphous materials of all sorts, they were 1% high and 2% for 50 bond lengths, and 1% high and 13% for 53 coordination numbers. No formation energy or thermal conductivity was compared.", "properties": {"density": {"bar": "met", "least_change_taken_as_resolved": "12%"}, "Young's modulus": {"bar": "missed, with an error in a change of 21% (23% among films), against a bar of 11% and 64% for predicting no change", "least_change_taken_as_resolved": "26%"}, "refractive index": {"bar": "missed, with an error in a change of 4.1% among films, against a bar of 3.5% and 19% for predicting no change", "least_change_taken_as_resolved": "7%"}, "dielectric constant κ": {"bar": "missed, with an error in a change of 37% (45% among films), against a bar of 15% and 90% for predicting no change", "least_change_taken_as_resolved": "57%"}, "Tauc gap": {"bar": "missed, with an error in a change of 23%, against a bar of 9% and 39% for predicting no change", "least_change_taken_as_resolved": "26%"}, "mean bond length": {"bar": "missed, with an error in a change of 2.7% among films, against a bar of 2% and 22% for predicting no change", "least_change_taken_as_resolved": "4%"}, "mean coordination number": {"bar": "missed, with an error in a change of 13% (15% among films), against a bar of 10% and 69% for predicting no change", "least_change_taken_as_resolved": "17%"}}}, "known_limit": "In the comparison with measurements, five of nine films with much La or Zr had a calculated κ of 1.6 to 1.8 times the measured one, though two of LaLuO₃ had a third too little. So a rise in κ that comes from adding either may not be real.", "atoms_in_the_cell": {"Al": 16, "La": 26, "N": 8, "O": 51}, "density_g_per_cm3": 5.429, "mean_coordination": 5.714, "mean_bond_length_angstrom": 2.322, "formation_energy_ev_per_atom": -3.23, "static_dielectric_constant": 23.724, "refractive_index": 2.042, "tauc_gap_ev": 3.91, "electronic_dielectric_constant": 4.024, "hse06_gap_between_levels_at_gamma_ev": 3.954, "failures": ["It gave no elastic constants. They came out unstable, which this method's noise can cause."], "structure_from_the_learned_potential": {"cubic_cell_side_angstrom": 11.511, "positions_angstrom": {"Al": [[7.125, 5.72, 10.925], [2.633, 6.334, 2.805], [5.871, 7.71, 6.553], [6.476, 2.694, 4.453], [10.335, 10.623, 10.204], [0.759, 0.285, 7.926], [3.512, 1.054, 8.048], [2.304, 3.496, 8.661], [4.818, 8.979, 10.822], [4.709, 8.315, 3.593], [8.426, 3.922, 6.027], [8.415, 3.794, 9.227], [5.992, 7.169, 9.2], [4.939, 6.39, 0.954], [2.157, 1.661, 2.02], [10.636, 10.628, 5.04]], "La": [[3.193, 3.101, 4.591], [2.183, 10.61, 4.662], [7.71, 9.663, 4.412], [0.655, 4.673, 1.429], [9.873, 11.105, 1.753], [7.961, 3.073, 0.9], [6.708, 5.652, 3.521], [11.302, 2.291, 10.433], [5.845, 0.293, 6.326], [5.35, 4.331, 7.64], [9.434, 1.317, 7.308], [0.787, 8.537, 1.544], [8.106, 9.201, 8.224], [10.134, 6.956, 10.473], [10.279, 6.578, 3.952], [4.305, 3.434, 0.339], [2.622, 6.388, 10.182], [2.641, 6.607, 5.986], [5.158, 0.19, 2.218], [3.48, 9.376, 8.071], [11.359, 4.837, 7.433], [0.078, 8.535, 7.384], [10.391, 2.531, 3.721], [6.621, 0.333, 10.206], [2.247, 11.313, 10.826], [7.542, 8.659, 1.035]], "N": [[10.756, 0.485, 9.057], [1.146, 2.531, 3.266], [1.88, 1.696, 8.557], [0.797, 6.516, 2.714], [4.981, 7.175, 10.836], [0.249, 11.491, 6.177], [3.289, 5.582, 1.23], [6.367, 5.128, 0.968]], "O": [[0.701, 6.76, 11.438], [0.041, 9.888, 3.665], [5.982, 1.706, 0.553], [7.581, 11.505, 7.935], [5.782, 9.098, 9.263], [8.695, 4.83, 10.682], [10.033, 3.253, 8.755], [7.619, 2.304, 5.725], [10.016, 1.864, 1.145], [3.799, 2.341, 2.348], [9.586, 9.447, 5.963], [2.579, 11.417, 1.99], [3.507, 11.411, 6.65], [3.015, 8.023, 3.32], [5.595, 10.147, 0.346], [7.705, 7.377, 10.463], [10.107, 3.334, 5.962], [1.874, 7.337, 8.248], [8.431, 5.326, 5.019], [9.991, 8.502, 1.13], [7.617, 10.602, 2.305], [9.474, 0.142, 4.188], [6.278, 9.42, 6.432], [7.79, 4.121, 7.629], [3.053, 5.254, 4.139], [5.371, 1.356, 4.335], [1.005, 4.328, 9.57], [3.075, 9.16, 10.652], [10.193, 4.602, 2.584], [5.537, 4.072, 5.053], [0.263, 6.577, 5.826], [5.504, 7.535, 2.22], [4.237, 0.093, 9.347], [0.036, 10.725, 0.02], [5.342, 7.284, 4.942], [10.248, 9.091, 9.349], [7.709, 2.386, 9.983], [8.117, 7.744, 3.334], [4.634, 7.04, 7.68], [2.431, 4.307, 7.035], [1.916, 2.174, 0.318], [8.695, 10.718, 10.97], [10.377, 6.636, 8.281], [1.496, 10.351, 8.657], [3.728, 4.044, 9.552], [6.296, 5.338, 9.441], [7.422, 3.201, 3.107], [4.762, 2.121, 7.414], [2.275, 8.914, 6.062], [5.095, 9.981, 3.895], [7.122, 7.22, 7.672]]}}, "structure_relaxed_by_dft": {"cubic_cell_side_angstrom": 11.499, "positions_angstrom": {"Al": [[7.156, 5.74, 10.943], [2.604, 6.236, 2.781], [5.804, 7.695, 6.557], [6.486, 2.689, 4.467], [10.32, 10.625, 10.223], [0.726, 0.31, 7.97], [3.484, 1.106, 8.038], [2.306, 3.526, 8.708], [4.842, 8.979, 10.767], [4.628, 8.306, 3.589], [8.464, 3.926, 5.988], [8.422, 3.866, 9.235], [6.042, 7.159, 9.183], [4.939, 6.399, 0.951], [2.2, 1.559, 2.089], [10.523, 10.638, 5.06]], "La": [[3.243, 3.004, 4.737], [2.057, 10.784, 4.663], [7.618, 9.575, 4.396], [0.627, 4.806, 1.141], [9.847, 11.065, 1.793], [8.015, 3.103, 0.945], [6.639, 5.641, 3.525], [11.271, 2.304, 10.473], [5.818, 0.292, 6.344], [5.379, 4.342, 7.641], [9.403, 1.386, 7.382], [0.827, 8.548, 1.555], [8.107, 9.179, 8.164], [10.14, 7.039, 10.421], [10.264, 6.487, 3.874], [4.299, 3.432, 0.386], [2.691, 6.449, 10.081], [2.611, 6.617, 5.916], [5.194, 0.17, 2.211], [3.475, 9.42, 8.004], [11.365, 4.899, 7.448], [0.076, 8.576, 7.311], [10.544, 2.437, 3.759], [6.641, 0.357, 10.207], [2.264, 11.284, 10.826], [7.521, 8.635, 1.009]], "N": [[10.746, 0.532, 9.124], [1.307, 1.857, 3.654], [1.857, 1.725, 8.6], [0.778, 6.457, 2.599], [5.051, 7.174, 10.826], [0.119, 11.436, 6.268], [3.29, 5.573, 1.182], [6.39, 5.167, 0.995]], "O": [[0.755, 6.884, 11.343], [11.468, 9.906, 3.684], [6.008, 1.72, 0.555], [7.579, 11.496, 7.918], [5.804, 9.083, 9.225], [8.751, 4.871, 10.719], [10.06, 3.325, 8.775], [7.665, 2.303, 5.698], [10.018, 1.803, 1.203], [3.787, 2.344, 2.381], [9.477, 9.437, 5.945], [2.694, 11.343, 1.806], [3.429, 0.004, 6.608], [2.956, 7.911, 3.33], [5.587, 10.16, 0.308], [7.726, 7.391, 10.398], [10.163, 3.379, 5.936], [1.816, 7.296, 8.17], [8.418, 5.305, 4.954], [9.991, 8.448, 1.132], [7.568, 10.547, 2.319], [9.414, 0.183, 4.177], [6.167, 9.415, 6.439], [7.835, 4.1, 7.599], [2.959, 5.138, 4.108], [5.396, 1.339, 4.355], [1.04, 4.38, 9.657], [3.104, 9.128, 10.545], [10.276, 4.459, 2.499], [5.547, 4.06, 5.105], [0.243, 6.565, 5.743], [5.454, 7.553, 2.22], [4.258, 0.12, 9.288], [0.047, 10.676, 0.046], [5.265, 7.278, 4.945], [10.234, 9.141, 9.293], [7.77, 2.41, 9.97], [8.092, 7.692, 3.306], [4.601, 7.01, 7.719], [2.432, 4.317, 7.072], [1.809, 2.236, 0.473], [8.681, 10.69, 10.986], [10.313, 6.688, 8.225], [1.493, 10.36, 8.644], [3.766, 4.033, 9.567], [6.394, 5.314, 9.439], [7.335, 3.232, 3.082], [4.722, 2.163, 7.369], [2.272, 8.953, 6.024], [5.038, 9.967, 3.88], [7.097, 7.189, 7.609]]}}, "run_times": ["melt and quench on the learned potential PET-MAD-S 1.6 (with VASP's single points, to correct its pressure), 6 runs (96 to 103 atoms): 6,187 to 7,664 s each on 4 vCPUs (AMD EPYC).", "r²SCAN+rVV10 relaxation in VASP, 6 runs (96 to 103 atoms): 611 to 2,193 s each on 16 vCPUs (AMD EPYC, Intel Xeon).", "r²SCAN response to a field in VASP, 4 runs (101 to 103 atoms): 2,767 to 4,027 s each on 16 vCPUs (AMD EPYC).", "r²SCAN+rVV10 force constants in VASP, 4 runs (101 to 103 atoms): 968 to 1,202 s each on 16 vCPUs (AMD EPYC).", "r²SCAN+rVV10 elastic constants in VASP, with no result: 1,428 s on 16 vCPUs (AMD EPYC).", "HSE06 levels in VASP, 4 runs (101 to 103 atoms): 322 to 418 s each on 16 vCPUs (AMD EPYC, Intel Xeon).", "r²SCAN optical spectrum in VASP, 4 runs (101 to 103 atoms): 1,152 to 1,292 s each on 16 vCPUs (AMD EPYC).", "r²SCAN+rVV10 elastic constants in VASP, 5 runs (96 to 103 atoms): 1,588 to 3,467 s each on 16 vCPUs (AMD EPYC)."]}